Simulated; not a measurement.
{"formula": "KSrVCl6", "space_group": "P-31c", "property": "magnetic ground state among collinear orders", "method": {"name": "r²SCAN+U+rVV10 (U = 1 eV on V)", "program": "dft", "known_error": "On oxides and halides with a U in our tests, it told rightly whether a magnet has a net moment or is an antiferromagnet in 158 of 184, missed measured ordered moments by 0.3 μB on average, and gave an order to 10 of 11 that really have none. Its competing phases and elements may have used any of our builds. Put on one zero, their energies agreed within 0.13 meV per atom in nine of ten, but about one magnetic run in fifty ended in another state."}, "notes": ["The moments are spins alone, and a site's is that within a sphere whose radius is about 0.4 of its atom's shortest bond.", "In our tests on five chlorides and bromides, the gap in r²SCAN with a U was up to 1.5 eV too narrow."], "caution": "Some of these results are doubtful; see the notes after them.", "structure": {"cell": {"a": 7.02, "c": 12.213}, "sites": [["K", "2b", 0, 0, 0], ["Sr", "2c", "1/3", "2/3", 0.25], ["V", "2d", "2/3", "1/3", 0.25], ["Cl", "12i", 0.0515, 0.3911, 0.636]], "relaxed_in": "r²SCAN+U+rVV10 (U = 1 eV on V)", "starting_structure": "a calculated one from the Alexandria database"}, "values": {"magnetic_order": "ferromagnetic", "kind_of_order_is_decided_in_this_method": false, "net_moment_μB_per_formula_unit": 2.0, "magnetisation_T": 0.089, "site_moments_μB": {"V": 1.76}, "list_of_orders": [{"order": "parallel spins", "energy_meV_per_magnetic_atom": 0}, {"order": "spins opposed in 2/3 of the V–V pairs at 7.02 Å and 1/3 at 7.33 Å", "energy_meV_per_magnetic_atom": 0.1}, {"order": "spins opposed in 2/3 of the V–V pairs at 7.02 Å and half at 7.33 Å", "energy_meV_per_magnetic_atom": 0.1}, {"order": "spins opposed in none of the V–V pairs at 7.02 Å and half at 7.33 Å", "energy_meV_per_magnetic_atom": 0.2}]}, "ground_state": {"method": "r²SCAN+U+rVV10", "program": "dft", "energy_above_hull_meV_per_atom": 49}, "notes_on_the_results": {"notes": ["By their coarse meshes of k-points, the list's energies can be several meV off.", "The magnetic order is undecided, since the lowest states are too close to rank with confidence. One of them has opposed spins and no net moment, and the values are for another. The spins lie 7.0 Å or more apart and hardly couple, so they would be paramagnetic at all but the lowest temperatures.", "This is the lowest state found from seven collinear starts. The list's distances and energies, per V, are from rougher runs with fewer k-points, on the structure relaxed from parallel spins. With the full k-points, and relaxed only where that promised a gain, the best other state lies 0.1 meV per V higher. The gap depends on the order: in r²SCAN+U+rVV10 and on the same k-points, another state, with opposed spins and no net moment, has a gap that is 0.09 eV wider. The list leaves out further states, from +0.2 up.", "The electrons with a U may settle in several states, and this is the lowest that a search found in this cell."]}}